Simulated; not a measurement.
{"formula": "CaAg2In3", "space_group": "Immm", "property": "Bader charges", "method": {"name": "r²SCAN, with Bader's analysis of the density", "program": "our DFT code", "known_error": "In our tests on over 100 crystals, our DFT code's and VASP's mean charges of an element differed by 0.01 e in the median, and by about 0.3 e at most, in perchlorates, where our DFT code's match a calculation with all the electrons."}, "notes": ["Sites are numbered by element in the order of the structure's list, and are given only where an element's atoms differ by 0.05 e or more.", "A Bader charge is not an oxidation state: in a salt it's usually smaller, and in an alloy it also counts how the atoms share the space.", "Our own script averages the atoms' charges, and gives any maximum of the density on a bond between two like atoms of a non-metal or metalloid to those atoms.", "Electrons between the atoms, as in an electride, count as an atom's unless the density has a maximum there."], "structure": {"cell": {"a": 4.573, "b": 8.623, "c": 14.39}, "sites": [["Ca", "4i", 0, 0, 0.3729], ["Ag", "4g", 0, 0.3419, 0], ["Ag", "4j", 0.5, 0, 0.199], ["In", "4h", 0, 0.3374, 0.5], ["In", "8l", 0, 0.2026, 0.1751]], "relaxed_in": "r²SCAN", "starting_structure": "a calculated one from the Alexandria database"}, "values": {"mean_charges_e": {"Ca": 1.38, "Ag": -0.7, "In": 0.0}, "charges_of_unlike_sites_e": {"Ag1": -0.85, "Ag2": -0.54, "In1": 0.07, "In2": -0.03}, "mean_basin_volumes_Å3": {"Ca": 14.7, "Ag": 24.6, "In": 25.9}}, "ground_state": {"method": "r²SCAN", "program": "our DFT code", "energy_above_hull_meV_per_atom": 53, "magnetic_order": "none"}, "run_times": {"this_property": ["Our DFT code, r²SCAN single point with Bader charges (12 atoms, 324 k-points): 16 s on 16 vCPUs (AMD EPYC)."]}}